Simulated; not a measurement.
{"formula": "Cu2HgSiSeS3", "space_group": "Cm", "property": "dielectric response", "method": {"name": "r²SCAN perturbation theory, at 0 K", "program": "dft"}, "notes": ["In our tests on crystals that have gaps under 1.5 eV and no Pb or Bi, the electronic permittivity was up to 40% off.", "Our six compounds of Cu had electronic permittivities 15 to 38% too high.", "The indices and the reflectance, at normal incidence, hold well below the gap and above the vibrations, and the polarisability is by Clausius and Mossotti's relation. A single permittivity is a mean over directions, and the single index and the reflectance follow from the mean electronic permittivity. The principal indices are listed lowest first, and the birefringence is their spread.", "Tensors have x along a and y in the plane of a and b, and a Born tensor is that of the atom at its site's listed position, with a row for each direction of the field. An element's sites are numbered in the structure's order.", "The listed frequencies are harmonic, at Γ and transverse, with each degenerate set given once. Stability away from Γ wasn't calculated.", "The static permittivity is for a cell that keeps its shape, so it leaves out any part from a piezoelectric strain.", "The values leave out spin–orbit coupling.", "The remaining notes are on the crystal's structure and ground state.", "r²SCAN puts Cu's and Ag's filled d levels too high, so such a compound's gap is typically 0.6 to 1.1 eV too narrow, and can close."], "caution": "Some of these results are doubtful; see the notes after them.", "values": {"static_permittivity": 13.8, "electronic_permittivity": 8.92, "ionic_permittivity": 4.93, "refractive_index": 2.99, "principal_refractive_indices": [2.883, 2.983, 3.089], "birefringence": 0.207, "reflectance_below_the_gap": 0.248, "electronic_polarisability_Å3_per_formula_unit": 27.7, "static_permittivity_tensor": [[14.6, 0, 0.2], [0, 15.9, 0], [0.2, 0, 11.1]], "electronic_permittivity_tensor": [[9.53, 0, 0.15], [0, 8.9, 0], [0.15, 0, 8.33]], "born_charges_e": [{"site": "Cu", "mean": 0.85, "tensor": [[0.85, 0.05, 0.02], [-0.12, 0.89, -0.1], [0.04, -0.13, 0.81]]}, {"site": "Hg", "mean": 2.71, "tensor": [[3.11, 0, -0.08], [0, 3.01, 0], [0.02, 0, 2.02]]}, {"site": "Si", "mean": 2.93, "tensor": [[3.06, 0, 0.01], [0, 3.18, 0], [-0.07, 0, 2.57]]}, {"site": "Se", "mean": -1.62, "tensor": [[-2.61, 0, -0.39], [0, -0.88, 0], [-0.09, 0, -1.39]]}, {"site": "S1", "mean": -1.87, "tensor": [[-3.09, 0, 0.5], [0, -0.96, 0], [0.15, 0, -1.54]]}, {"site": "S2", "mean": -1.93, "tensor": [[-1.08, -0.05, -0.04], [0.04, -3.07, -0.48], [-0.04, -0.12, -1.64]]}], "infrared_active_frequencies_cm-1": [39, 45, 54, 76, 109, 113, 139, 151, 154, 193, 203, 251, 259, 271, 272, 281, 292, 333, 427, 467, 492], "permittivity_that_each_adds": [0.97, 0.57, 0.31, 0.05, 0.02, 0.05, 0.36, 0.69, 0.55, 0.06, 0.01, 0.12, 0.15, 0.03, 0.02, 0.08, 0.01, 0.06, 0.29, 0.36, 0.19], "other_optical_frequencies_cm-1": [], "highest_polar_longitudinal_frequency_cm-1": 509}, "structure": {"cell": {"a": 7.843, "b": 7.825, "c": 6.487, "beta": 126.53}, "sites": [["Cu", "4b", 0, 0.2352, 0], ["Hg", "2a", 0.4923, 0, 0.488], ["Si", "2a", 0.9786, 0, 0.4771], ["Se", "2a", 0.3418, 0, 0.7573], ["S", "2a", 0.8973, 0, 0.7409], ["S", "4b", 0.3579, 0.2832, 0.2236]], "relaxed_in": "r²SCAN", "starting_structure": "a calculated one from the Open Quantum Materials Database"}, "ground_state": {"method": "r²SCAN", "program": "dft", "energy_above_hull_meV_per_atom": 30, "magnetic_order": "none"}, "notes_on_the_results": {"notes": ["The k-mesh may be coarse for the vibrations. It wasn't refined further, since a small error in their forces would change the static permittivity by under 4%.", "The least direct gap is only 0.59 eV in r²SCAN, whose gaps are usually too narrow, so the electronic permittivity and the figures that follow from it may be too large. In our tests r²SCAN's ε∞ was 7% above measurement in GaAs, but 29% in Cu₂O, whose band edge has d states.", "Of the 4.93 that the ions add to the mean permittivity, 0.97 comes from the vibration at 39 cm⁻¹ (kinetic energy 51% Hg, 29% Cu and 13% Se), 0.69 from that at 151 cm⁻¹ (43% Cu, 26% S and 16% Se) and 0.57 from that at 45 cm⁻¹ (43% Hg, 37% Cu and 13% S). The polar vibrations' mean frequency, weighted by what each adds and taken over inverse squares, is 66 cm⁻¹.", "The lowest optical vibration's kinetic energy is 51% Hg, 29% Cu and 13% Se, and the highest one's 63% Si and 36% S."], "on_the_method": {"known_error": "In our tests against measurements, in r²SCAN, electronic permittivities over 5, in transition metals' compounds, were typically 16% too high (12 crystals), and static ones under 20 in those compounds were 13% off (10, mostly measured at room temperature)."}}, "run_times": {"this_property": ["r²SCAN DFPT Γ-point phonons, permittivity and Born charges with their ground state (8 atoms, 245 k-points, further k-points of its own for the field's response): 2.6 min on 16 vCPUs (AMD EPYC)."]}}